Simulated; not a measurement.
{"formula": "LaScSi", "space_group": "I4/mmm", "property": "Raman spectrum", "method": {"name": "harmonic modes at Γ, from force constants by displacements in r²SCAN", "program": "The DFT code, with our own scripts for the modes and their symmetries", "known_error": "In our tests on 8 metals, half of 23 measured Raman lines were met within 2.1%, but three were 13 to 15% off."}, "notes": ["Only a few kinds of bond are examined in naming a mode's motion, so it may also stretch others.", "The lines' areas aren't calculated.", "Scattering by magnons is left out.", "The k-points can move a metal's low modes far: in our tests a denser mesh raised one by half in one metal, and made a large imaginary one real in another.", "The remaining notes are on the crystal's structure and ground state.", "r²SCAN can give a metal moments that are too large, or that the real one lacks, and can choose the wrong order."], "caution": "Some of these results are doubtful; see the notes after them.", "structure": {"cell": {"a": 4.352, "c": 16.28}, "sites": [["La", "4e", 0, 0, 0.177], ["Sc", "4c", 0, 0.5, 0], ["Si", "4e", 0, 0, 0.3826]], "relaxed_in": "r²SCAN", "starting_structure": "a calculated one from the Materials Project"}, "values": {"lines_allowed_by_symmetry": 4, "strongest_line_cm-1": null, "strongest_line_percent_of_area": null, "strongest_line_efficiency_1e-9_per_cm_per_sr": null, "total_efficiency_1e-9_per_cm_per_sr": null, "lines": [{"frequency_cm-1": 90, "symmetry": "Eg", "kinetic_energy_and_motion": "La 93%"}, {"frequency_cm-1": 111, "symmetry": "A1g", "kinetic_energy_and_motion": "La 100%"}, {"frequency_cm-1": 215, "symmetry": "Eg", "kinetic_energy_and_motion": "Si 93%; stretches Sc–Si"}, {"frequency_cm-1": 256, "symmetry": "A1g", "kinetic_energy_and_motion": "Si 100%; stretches Sc–Si"}], "optical_modes_by_where_symmetry_allows_them": {"Raman": "2A1g + 2Eg", "infrared": "2A2u + 3Eu", "neither Raman nor infrared": "B2u"}}, "ground_state": {"method": "r²SCAN", "program": "dft", "energy_above_hull_meV_per_atom": 0, "magnetic_order": "ferromagnetic"}, "notes_on_the_results": {"notes": ["In r²SCAN the crystal has no gap, so any laser would be in resonance.", "A separate calculation of its harmonic spectrum, by frozen waves, found no imaginary mode at its own wavevectors."]}, "run_times": {"this_property": ["r²SCAN finite-difference Γ-point phonons with their ground state (6 atoms, 576 k-points, spin-polarised): 2.0 min on 16 vCPUs (AMD EPYC)."]}}